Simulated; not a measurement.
{"formula": "PbSe", "space_group": "Fm-3m", "property": "point defect", "of": {"defect": "interstitial H"}, "method": {"name": "r²SCAN+rVV10 supercell at one k-point, searched from several starting structures in PBEsol, corrected for its size, and set against HSE06's band edges, with the energies of the states that are stable or nearly so from a larger supercell of 128 atoms", "program": "VASP 6.6.1, with our DFT code for the band edges and the permittivity, and pydefect 0.10.1 for the correction", "known_error": "Hydrogen's levels were 0.07 eV from measured ones on average in eight semiconductors; formation energies were 0.5 eV off for Schottky and Frenkel pairs, nearly all in halides, and a like calculation of neutral oxygen vacancies was 0.8 eV off; those tests had no larger supercell."}, "notes": ["Charges from +1 to −1 were calculated, in a supercell of 54 atoms whose images lie 13.0 Å apart. There, at one mean-value k-point, away from Γ, VASP relaxed ten defect structures with PBEsol, and then, with r²SCAN+rVV10, the best at each charge that the defect held. A relaxation stops, often at its first step in the second functional, once it is predicted to gain under 4 meV more in the first or 8 meV in the second, and that gain is counted. One that runs out of steps may have up to 50 meV left. The size correction (after Kumagai and Oba) uses a static permittivity of over 200.", "H₂ is taken as no richer than at 1000 K and 1 bar, and all else is at 0 K.", "The remaining notes are on the crystal's structure and ground state.", "Without spin–orbit coupling, the gap in r²SCAN+rVV10 of a compound of Pb, Bi or Po can be far wider than the real one, as it is in PbTe and Bi₂Te₃.", "With spin–orbit coupling a gap in r²SCAN+rVV10 is usually too narrow, so it needn't be nearer the real one than the gap without."], "caution": "Some of these results are doubtful; see the notes after them.", "structure": {"cell": {"a": 6.14}, "sites": [["Pb", "4a", 0, 0, 0], ["Se", "4b", 0.5, 0.5, 0.5]], "relaxed_in": "r²SCAN+rVV10", "starting_structure": "a measured one from the Crystallography Open Database"}, "values": {"host_band_gap_eV": 0.72, "stable_charges": [1, -1], "further_charges_may_be_stable": true, "transition_levels": [{"charges": "+1/-1", "above_valence_band_eV": 0.62, "below_conduction_band_eV": 0.1}], "formation_energy_with_fermi_level_at_valence_band_top_eV": {"+1": 1.35, "-1": 2.6}, "formation_energy_with_fermi_level_in_mid_gap_eV": 1.71, "growth_for_these_energies": {"favours_the_defect": "most", "chemical_potentials_from_elements_at_0_K_eV": {"H": -0.71}, "in_equilibrium_with": ["H₂ gas at 1000 K and 1 bar"]}}, "ground_state": {"method": "r²SCAN+rVV10", "program": "our DFT code", "energy_above_hull_meV_per_atom": 0, "magnetic_order": "none"}, "notes_on_the_results": {"notes": ["Aligned by the mean electrostatic potential, HSE06's valence-band top lies 0.11 eV below r²SCAN+rVV10's, and its conduction-band bottom 0.04 eV above r²SCAN+rVV10's, whose gap is 0.57 eV with the supercell's settings. Spin–orbit coupling is left out, and may narrow that gap by up to about 1 eV. Unless it is said below, a deep level stays put while those edges move, so its depth changes by that edge's shift.", "With r²SCAN+rVV10, VASP also relaxed the states that are stable or nearly so in a larger supercell, of 128 atoms whose images lie 17.4 Å apart, and corrected them likewise. That changed their energies by +0.04 eV at +1, +0.28 eV at 0 and +0.13 eV at −1. The results include those changes, while the structures and any other state's energy are the first cell's. Counting from the valence-band top, the first cell alone gave (+1/−1) at 0.58 eV.", "The level (+1/−1) takes more than one electron at once, but there the charge 0 lies 0.10 eV higher by a hydrogen-like estimate, so near that a negative U isn't shown.", "At a charge of +1, it has 1 Se at 1.52 Å. At a charge of −1, it has 2 Pb at 2.16 to 2.20 Å.", "The level (+1/−1) lies so near the conduction-band bottom that the charge −1 may not be stable. Only the nearest neighbours are listed, so longer bonds may be left out.", "The remaining notes are on the crystal's structure and ground state.", "An estimate puts this formula's other structure higher. It rests on a stored DFT result in our DFT code's r²SCAN+rVV10."]}, "run_times": {"this_property": ["Our DFT code, r²SCAN single point, 2 runs (2 atoms): 3 s (6×6×6 k-mesh) and 5 s (9×9×9 k-mesh) on 4 vCPUs.", "Our DFT code, r²SCAN single point with band energies, 3 runs (2 atoms, 7×7×7 k-mesh): from 3 s (bands at 3 k-points) to 5 s (bands at 4 k-points) on 4 vCPUs, summing to 13 s.", "Our DFT code, HSE06 single point (2 atoms, 6×6×6 k-mesh): 5 s on 16 vCPUs (AMD EPYC).", "Our DFT code, r²SCAN DFPT Γ-point phonons, permittivity and Born charges with their ground state (2 atoms, 9×9×9 k-mesh, 9×9×9 k-mesh for the density and further k-points of its own for the field's response): 30 s on 4 vCPUs (Intel Xeon).", "Our DFT code, r²SCAN DFPT Γ-point phonons with their ground state (2 atoms, 14×14×14 k-mesh): 6 s on 16 vCPUs (AMD EPYC).", "pydefect, finite-size charge corrections, 12 runs: 1 to 2 s each on 4 vCPUs, summing to 23 s.", "Its runs, timed or not, include those on the perfect crystal, and any on an element, but not those behind its hull of competing phases."]}}